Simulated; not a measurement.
{"formula": "Sr2Cu3Al6", "space_group": "P-62m", "property": "electric field gradients and quadrupole couplings", "method": {"name": "r²SCAN", "program": "dft", "known_error": "In our tests on 74 crystals, 83 quadrupole couplings of various elements lay typically 10% from the measured ones, and within 25% four times in five, though small ones can be far off."}, "notes": ["The gradients are for atoms at rest. Vzz is the tensor's principal value of largest size. A coupling is the size of eQVzz/h, for the isotope's tabulated quadrupole moment Q (Stone, IAEA, INDC(NDS)-0833, 2021). A site's number counts its element's sites in the structure's order."], "caution": "Some of these results are doubtful; see the notes after them.", "values": {"sites": {"Sr": {"Vzz_1e21_V_per_m2": -0.37, "asymmetry": 0.0, "isotope": "87Sr", "quadrupole_coupling_size_MHz": 2.71, "highest_NQR_line_MHz": 0.452}, "Cu": {"Vzz_1e21_V_per_m2": -1.25, "asymmetry": 0.76, "Vzz_axis": "at right angles to c (towards a neighbouring Al)", "isotope": "63Cu", "quadrupole_coupling_size_MHz": 6.62, "highest_NQR_line_MHz": 3.62}, "Al1": {"Vzz_1e21_V_per_m2": -1.28, "asymmetry": 0.96, "isotope": "27Al", "quadrupole_coupling_size_MHz": 4.52, "highest_NQR_line_MHz": 1.2}, "Al2": {"Vzz_1e21_V_per_m2": -2.36, "asymmetry": 0.98, "isotope": "27Al", "quadrupole_coupling_size_MHz": 8.38, "highest_NQR_line_MHz": 2.23}}}, "structure": {"cell": {"a": 7.825, "c": 4.122}, "sites": [["Sr", "2c", "1/3", "2/3", 0], ["Cu", "3g", 0.3623, 0, 0.5], ["Al", "3f", 0.1952, 0, 0], ["Al", "3g", 0.7048, 0, 0.5]], "relaxed_in": "r²SCAN", "starting_structure": "a calculated one from the Alexandria database"}, "ground_state": {"method": "r²SCAN", "program": "dft", "energy_above_hull_meV_per_atom": 94, "magnetic_order": "none"}, "notes_on_the_results": {"notes": ["At Cu, a coarser mesh of k-points changes the gradient by 16%.", "By Löwdin's projections, Cu's d orbitals hold 9.71 electrons, and dxy + dx²−y² − (dxz + dyz)/2 − dz² is 0.00, with z along the axis of Vzz. These counts move charge from anions to cations, so they compare only between sites with like neighbours, and to about 0.03 electron. A positive imbalance makes Vzz more positive, but uneven p orbitals, which aren't counted, often outweigh it.", "At Sr, Al1 and Al2, a coarser mesh of k-points may change the gradient by up to a quarter, or by 0.04 × 10²¹ V/m² where it is small.", "Where the asymmetry is near 1, Vzz's sign and axis say little."]}, "run_times": {"this_property": ["r²SCAN single point with electric field gradients, 2 runs (11 atoms): 20 s (588 k-points) and 26 s (1,024 k-points) on 4 vCPUs.", "r²SCAN single point (11 atoms, 588 k-points): 24 s on 4 vCPUs (Intel Xeon).", "Together these used 4.7 vCPU-minutes."]}}